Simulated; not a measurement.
{"formula": "HfTi2NiPd3As4", "space_group": "Pm", "property": "band gap", "method": {"name": "HSE06, without phonons or spin–orbit coupling, but for the values that name the coupling", "program": "dft", "known_error": "In our tests HSE06 closed several narrow gaps, of up to 0.3 eV, and an optical one of 0.75 eV. A zero can also be false where the real crystal has a lower symmetry."}, "values": {"band_gap_eV": 0.0, "band_gap_with_spin_orbit_eV": 0.0}, "structure": {"cell": {"a": 6.404, "b": 3.773, "c": 7.554, "beta": 92.29}, "sites": [["Hf", "1a", 0, 0, 0], ["Ti", "1a", 0.4986, 0, 0.1255], ["Ti", "1b", 0.9193, 0.5, 0.628], ["Ni", "1b", 0.3053, 0.5, 0.875], ["Pd", "1a", 0.1006, 0, 0.381], ["Pd", "1a", 0.5955, 0, 0.7408], ["Pd", "1b", 0.8221, 0.5, 0.2529], ["As", "1a", 0.2025, 0, 0.698], ["As", "1a", 0.6811, 0, 0.4313], ["As", "1b", 0.2393, 0.5, 0.1867], ["As", "1b", 0.6953, 0.5, 0.936]], "relaxed_in": "r²SCAN", "starting_structure": "a calculated one from the Open Quantum Materials Database"}, "ground_state": {"method": "r²SCAN", "program": "dft", "energy_above_hull_meV_per_atom": 38, "band_gap_eV": 0.0, "band_gap_with_spin_orbit_eV": 0.0, "magnetic_order": "none"}, "notes_on_the_results": {"notes": ["The valence and conduction bands overlap, by at least 0.43 eV.", "When HSE06 is made self-consistent with spin–orbit coupling, any gap is still under 0.05 eV."]}, "run_times": {"this_property": ["HSE06 single point with band energies (11 atoms, 105 k-points, bands at 16 k-points): 91 s on 16 vCPUs (Intel Xeon).", "HSE06+SOC single point with band energies (11 atoms, 105 k-points, bands at 4 k-points): 5.9 min on 32 vCPUs (Intel Xeon).", "Together these used 3.6 vCPU-hours."]}}